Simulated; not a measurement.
{"formula": "Fe3O2(BO3)", "space_group": "P2/m", "property": "a calculation that gave no result", "of": {"calculation": "a slab", "settings": {"faces": 3, "most_electrons": 3000, "hybrid_electrons": 1200, "states": true, "thickness": 12, "hybrid": true}, "face": "(0 1 0)", "cut": "1 of 2"}, "method": {"name": "a slab, for the crystal as relaxed in r²SCAN+U (U = 2.5 eV on Fe)", "program": "dft"}, "notes": ["The remaining notes are on the crystal's structure and ground state.", "In our tests on oxides, the gap in r²SCAN with a U missed measured ones by 0.5 eV on average, and was about as often too wide as too narrow.", "r²SCAN+U can choose the wrong magnetic order, or give one to a crystal that really has none."], "caution": "Some of these results are doubtful; see the notes after them.", "structure": {"cell": {"a": 5.499, "b": 3.083, "c": 10.66, "beta": 93.3}, "sites": [["Fe", "1a", 0, 0, 0], ["Fe", "1c", 0, 0, 0.5], ["Fe", "1d", 0.5, 0, 0], ["Fe", "1h", 0.5, 0.5, 0.5], ["Fe", "2n", 0.2214, 0.5, 0.772], ["B", "2m", 0.2829, 0, 0.2573], ["O", "2m", 0.0591, 0, 0.1923], ["O", "2m", 0.2944, 0, 0.3872], ["O", "2m", 0.505, 0, 0.8048], ["O", "2n", 0.1807, 0.5, 0.5883], ["O", "2n", 0.2368, 0.5, 0.9687]], "relaxed_in": "r²SCAN+U (U = 2.5 eV on Fe)", "starting_structure": "a calculated one from the Materials Project"}, "ground_state": {"method": "r²SCAN+U", "program": "dft", "energy_above_hull_meV_per_atom": 0, "magnetic_order": "antiferromagnetic", "kind_of_order_is_decided_in_this_method": false}, "notes_on_the_results": {"notes": ["Those differ slightly, which adds to the error of any difference between the runs, and can by itself fail a check.", "The slab of (0 1 0) gave no values. The electrons did not reach self-consistency.", "The remaining notes are on the crystal's structure and ground state.", "The lowest calculated mixture of competing phases rests on the fitted energy of Fe, with which that metal's compounds are usually off by 0.1 eV for each of its atoms, and seldom by over 0.3. Alloys and other metal-rich compounds of Fe are left out in r²SCAN+U, and one of them might lower the mixture.", "The magnetic order is undecided, since the lowest states are too close to rank with confidence.", "In its magnetic order, a distortion shifts atoms by up to 0.03 Å, which is averaged out in the structure that is given."]}, "run_times": {"this_calculation": ["The learned potential PET-OMat, first guess at the structure, which DFT may not use (36 atoms): 11 s on 4 vCPUs (AMD EPYC).", "The learned potential PET-OMat, screening and relaxations of candidate slabs, 4 runs: from 2.0 min (at most 96 atoms, 1 face) to 12 min (at most 200 atoms, 10 faces) on 16 vCPUs (Intel Xeon), summing to 21 min.", "r²SCAN+U single point, 2 runs (216 atoms, spin-polarised, cell with vacuum): 41 min (9 k-points) and 3.6 h (25 k-points) on 32 vCPUs.", "r²SCAN+U single point, 14 runs (spin-polarised): from 19 s (36 atoms, 9 k-points, cell with vacuum) to 50 min (108 atoms, 60 k-points, cell with vacuum) on 16 vCPUs, summing to 2.3 h.", "r²SCAN+U single point, with its SCF unconverged, 5 runs (spin-polarised, cell with vacuum): from 62 min to 3.7 h (both of those: 108 atoms, 18 k-points) on 32 vCPUs, summing to 13 h.", "r²SCAN+U single point, out of memory (216 atoms, 9 k-points, spin-polarised, cell with vacuum): 50 s on 32 vCPUs (Intel Xeon).", "r²SCAN+U relaxation in a fixed cell, 7 runs (spin-polarised): from 2.7 min (36 atoms, 108 k-points, 6 steps) to 25 min (108 atoms, 28 k-points, cell with vacuum, 7 steps) on 16 vCPUs, summing to 64 min.", "r²SCAN+U relaxation in a fixed cell (36 atoms, 660 k-points, spin-polarised, 7 steps): 21 min on 32 vCPUs (Intel Xeon).", "r²SCAN+U single point with band energies, 3 runs (spin-polarised): from 26 s (36 atoms, 60 k-points, bands at 1 k-point) to 4.9 min (72 atoms, 30 k-points, bands at 29 k-points, cell with vacuum) on 16 vCPUs, summing to 5.9 min.", "HSE06 single point, 2 runs (36 atoms, 24 k-points, spin-polarised): 69 s to 2.3 min each on 16 vCPUs.", "PBEsol+U single point, 2 runs (36 atoms, 8 k-points, spin-polarised): 15 s each on 4 vCPUs (AMD EPYC).", "PBEsol+U search for the lowest filling of the orbitals (36 atoms, 8 k-points, spin-polarised, light settings): 4.6 min on 4 vCPUs (AMD EPYC).", "HSE06 single point, with its SCF unconverged, 2 runs (36 atoms, 9 k-points, spin-polarised, cell with vacuum): 4.2 to 6.8 min each on 16 vCPUs (Intel Xeon).", "HSE06 single point, with its SCF unconverged, 2 runs (72 atoms, 8 k-points, spin-polarised, cell with vacuum): 24 to 43 min each on 32 vCPUs (Intel Xeon).", "r²SCAN+U single point, 2 runs (108 atoms, spin-polarised, cell with vacuum): 50 min (18 k-points) and 2.6 h (60 k-points) on 32 vCPUs.", "Together these used 777 vCPU-hours."]}}